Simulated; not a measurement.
{"formula": "Ba2LaBiO6", "space_group": "C2/m", "property": "point defect", "of": {"defect": "Zr on La's site"}, "method": {"name": "r²SCAN supercell at one k-point, searched from several starting structures in PBEsol, relaxed in VASP, given its energies by single points in our DFT code, corrected for its size, and set against HSE06's band edges", "program": "VASP 6.6.1 for the supercells' structures, with our DFT code for their energies, our DFT code for the band edges and the permittivity, and pydefect 0.10.1 for the correction", "known_error": "Twenty donors' levels were 0.15 eV from measured ones on average, but the seven deeper than 0.1 eV were 0.4 off and the worst 1.4; formation energies were 0.5 eV off for Schottky and Frenkel pairs, nearly all in halides, and a like calculation of neutral oxygen vacancies was 0.8 eV off. All those tests but the oxygen vacancies' had VASP's energies for the supercells, and not our DFT code's. The cells weren't relaxed again in our DFT code, which would usually change the energies only slightly."}, "notes": ["Charges from +2 to −1 were calculated, in a supercell of 60 atoms whose images lie 10.7 Å apart. There, at one mean-value k-point, away from Γ, VASP relaxed eleven defect structures with PBEsol, and then, with r²SCAN, the best at each charge that the defect held. A relaxation stops, often at its first step in the second functional, once it is predicted to gain under 4 meV more in the first or 8 meV in the second, and that gain is counted. One that runs out of steps may have up to 50 meV left. The size correction (after Kumagai and Oba) uses a static permittivity of 19 to 29 by axis.", "Where Zr has a partly filled d or f shell, its levels are less sure, since r²SCAN misplaces such a shell.", "The remaining notes are on the crystal's structure and ground state.", "The gap in r²SCAN is typically 20 to 30% too narrow, by our tests."], "caution": "Some of these results are doubtful; see the notes after them.", "values": {"host_band_gap_eV": 3.5, "stable_charges": null, "transition_levels": [{"charges": "+1/0", "above_valence_band_eV": null, "below_conduction_band_eV": null}], "formation_energy_with_fermi_level_at_valence_band_top_eV": {"+2": -1.6, "+1": -1.65, "0": null}, "formation_energy_with_fermi_level_in_mid_gap_eV": 0.1, "growth_for_these_energies": {"favours_the_defect": "most", "chemical_potentials_from_elements_at_0_K_eV": {"Zr": -10.17, "La": -8.21}, "in_equilibrium_with": ["solid BaZrO₃ from the Materials Project", "solid Ba₁₀LaBi₉O₃₀ (structure by analogy)"]}}, "structure": {"cell": {"a": 10.715, "b": 6.205, "c": 6.27, "beta": 125.11}, "sites": [["Ba", "4i", 0.2475, 0, 0.739], ["La", "2a", 0, 0, 0], ["Bi", "2d", 0, 0.5, 0.5], ["O", "4i", 0.266, 0, 0.1887], ["O", "8j", 0.043, 0.2613, 0.3099]], "relaxed_in": "r²SCAN", "starting_structure": "a calculated one from the Materials Project"}, "ground_state": {"method": "r²SCAN", "program": "our DFT code", "energy_above_hull_meV_per_atom": 0, "magnetic_order": "none"}, "notes_on_the_results": {"notes": ["Aligned by the mean electrostatic potential, HSE06's valence-band top lies 0.64 eV below r²SCAN's, and its conduction-band bottom 0.26 eV above r²SCAN's, whose gap is 2.59 eV with the supercell's settings. These values leave out spin–orbit coupling, which narrows the ground state's gap by 0.03 eV. Unless it is said below, a deep level stays put while those edges move, so its depth changes by that edge's shift.", "The formation energies and levels are from single points in our DFT code with r²SCAN, at the same k-point, on the structures that VASP relaxed: the perfect cell's and the defect's at charges of +2, +1, 0 and −1. The elements' energies are our DFT code's too, as the chemical potentials are. The structures, the spins, the orbitals that decide which states count and the trapped electron's binding are VASP's. So are r²SCAN's own gap and band edges above.", "The level (+1/0) isn't settled: at a charge of 0, the search for a trapped electron found only one that has at most a quarter of its orbital on any one atom, and whose depth this method can't give. Such a carrier can still be a small polaron that one atom shares with its neighbours. By r²SCAN or r²SCAN+rVV10, with the self-interaction taken out, most that we examined had over two thirds of their orbital on seven atoms.", "At a charge of +1, it has 6 O at 2.14 Å, where La had 6 O at 2.37 Å. At a charge of −1, it has 6 O at 1.98 to 2.19 Å, where La had 6 O at 2.37 Å.", "These further numbers aren't settled. A state at a charge of 0 isn't counted, since a carrier might trap itself more deeply. If it is counted, then by r²SCAN's own states, at +2, +1, 0 and −1, the metastable (+1/0) lies 0.43 eV below the conduction-band bottom. At a charge of 0 the search for a trapped electron found one that is bound by 0.71 eV, but only 22% of it lies on its leading atom. The distortion that traps the electron costs 0.96 eV, so that its light would peak at 1.82 eV.", "At a charge of −1, but for the move of the conduction-band bottom to HSE06's, electrons are bound hardly more deeply than in the perfect crystal, if at all, and may lie on the host. So that charge isn't counted. Whether a charge more negative than 0 is stable isn't known, since that turns on an energy that this method can't give.", "These numbers aren't settled, and are only for information. The charges that came out stable are +1 and −1. With the Fermi level at the valence-band top, the formation energy came out at 1.84 eV or less at a charge of 0 and 4.05 eV at −1. A bound isn't a run's energy, but that of the next charge with a weakly bound carrier added. Counted from the valence-band top, the runs put the level (+1/−1) at 2.85 eV.", "O₂ is taken as no richer than at 1000 K and 1 bar, and all else is at 0 K. With the Fermi level less than 1.65 eV above the valence-band top its energy is below zero, so it would form until it had pushed the Fermi level back.", "At a charge of +2, where it isn't stable, the last carriers may be the band's own, which only so small a cell holds near the defect. Places off the site weren't searched at a charge of +1, and so small an ion may lie lower at one. Only the nearest neighbours are listed, so longer bonds may be left out. In such a compound of Bi, HSE06's gap may be too wide as well as too narrow, and the levels' depths err with it. The edges' error also passes into the formation energies of charged states, and of those with a shallow or localised carrier."]}, "run_times": {"this_property": ["Our DFT code, r²SCAN single point, 6 runs: from 8 s (10 atoms, 60 k-points) to 85 s (60 atoms, 1 k-point, spin-polarised) on 4 vCPUs, summing to 4.7 min.", "Our DFT code, HSE06 single point with band energies (10 atoms, 60 k-points, bands at 6 k-points): 86 s on 16 vCPUs (AMD EPYC).", "Our DFT code, r²SCAN single point with band energies (10 atoms, 5×5×5 k-mesh, bands at 4 k-points): 12 s on 4 vCPUs (AMD EPYC).", "Our DFT code, r²SCAN DFPT Γ-point phonons, permittivity and Born charges with their ground state (10 atoms, 96 k-points, further k-points of its own for the field's response): 30 s on 16 vCPUs (AMD EPYC).", "pydefect, finite-size charge corrections, 16 runs: 2 to 3 s each on 4 vCPUs, summing to 36 s.", "Its runs, timed or not, include those on the perfect crystal, and any on an element, but not those behind its hull of competing phases."]}}